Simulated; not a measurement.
{"formula": "KAuZrS3", "space_group": "P2_1/m", "property": "band gap", "method": {"name": "HSE06, without phonons or spin–orbit coupling, but for the values that name the coupling", "program": "dft", "known_error": "In our tests on 27 semiconductors to which it gave under 1 eV, HSE06 missed the measured gap by 0.2 eV on average."}, "notes": ["The change that spin–orbit coupling makes to the gap is from HSE06 made self-consistent with it.", "In our tests on 16 gaps under 4 eV, HSE06 with the coupling was 0.2 eV narrower than measured on average, and it can be 1 eV narrower in an ionic crystal.", "Coordinates of k are in the reciprocal axes of the conventional cell."], "structure": {"cell": {"a": 8.468, "b": 3.735, "c": 9.56, "beta": 108.76}, "sites": [["K", "2e", 0.2127, 0.25, 0.2335], ["Au", "2e", 0.116, 0.25, 0.541], ["Zr", "2e", 0.6793, 0.25, 0.1562], ["S", "2e", 0.1235, 0.25, 0.8607], ["S", "2e", 0.5455, 0.25, 0.8689], ["S", "2e", 0.6917, 0.25, 0.4271]], "relaxed_in": "r²SCAN", "starting_structure": "a calculated one from the Alexandria database"}, "values": {"band_gap_eV": 0.5, "gap_type": "indirect", "valence_top_at": "zone-boundary point k = (0.5, 0, −0.5)", "conduction_bottom_at": "zone-boundary point k = (0.5, 0, 0)", "least_direct_gap_eV": 0.54, "least_direct_gap_at": "zone-boundary point k = (0.5, 0, 0)", "band_gap_with_spin_orbit_eV": 0.59, "gap_type_with_spin_orbit": "indirect, but nearly direct", "least_direct_gap_with_spin_orbit_eV": 0.61}, "ground_state": {"method": "r²SCAN", "program": "dft", "energy_above_hull_meV_per_atom": 21, "band_gap_eV": 0.48, "band_gap_with_spin_orbit_eV": 0.53, "magnetic_order": "none"}, "run_times": {"this_property": ["HSE06 single point with band energies, 2 runs (12 atoms, bands at 2 k-points): 23 s (18 k-points) and 32 s (70 k-points) on 16 vCPUs (Intel Xeon).", "HSE06+SOC single point with band energies (12 atoms, 18 k-points, bands at 2 k-points): 2.7 min on 16 vCPUs (Intel Xeon).", "Together these used 58 vCPU-minutes."]}}